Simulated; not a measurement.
{"formula": "BaCaF4", "space_group": "P4/mmm", "property": "dielectric response", "method": {"name": "r²SCAN perturbation theory, at 0 K", "program": "dft", "known_error": "In our tests against measurements, in r²SCAN, electronic permittivities of main-group and closed-shell compounds were typically 4% too high (65 crystals), and static ones under 20 were 4% off (85, mostly measured at room temperature)."}, "notes": ["The indices and the reflectance, at normal incidence, hold well below the gap and above the vibrations, and the polarisability is by Clausius and Mossotti's relation. A single permittivity is a mean over directions, and the single index and the reflectance follow from the mean electronic permittivity. The principal indices are listed lowest first, and the birefringence is their spread.", "Tensors have x along a and y in the plane of a and b, and a Born tensor is that of the atom at its site's listed position, with a row for each direction of the field.", "The listed frequencies are harmonic, at Γ and transverse, with each degenerate set given once. Stability away from Γ wasn't calculated.", "The remaining notes are on the crystal's structure and ground state.", "The gap of a halide in r²SCAN is typically 25 to 35% too narrow, by our tests."], "structure": {"cell": {"a": 4.072, "c": 5.965}, "sites": [["Ba", "1a", 0, 0, 0], ["Ca", "1d", 0.5, 0.5, 0.5], ["F", "4i", 0, 0.5, 0.2772]], "relaxed_in": "r²SCAN", "starting_structure": "a calculated one from the Alexandria database"}, "values": {"static_permittivity": 8.7, "electronic_permittivity": 2.26, "ionic_permittivity": 6.44, "refractive_index": 1.5, "principal_refractive_indices": [1.5, 1.5, 1.509], "birefringence": 0.009, "reflectance_below_the_gap": 0.04, "electronic_polarisability_Å3_per_formula_unit": 6.98, "static_permittivity_tensor": [[9.03, 0, 0], [0, 9.03, 0], [0, 0, 8.05]], "electronic_permittivity_tensor": [[2.25, 0, 0], [0, 2.25, 0], [0, 0, 2.28]], "born_charges_e": [{"site": "Ba", "mean": 2.57, "tensor": [[2.49, 0, 0], [0, 2.49, 0], [0, 0, 2.72]]}, {"site": "Ca", "mean": 2.4, "tensor": [[2.39, 0, 0], [0, 2.39, 0], [0, 0, 2.4]]}, {"site": "F", "mean": -1.24, "tensor": [[-1.16, 0, 0], [0, -1.28, 0], [0, 0, -1.28]]}], "infrared_active_frequencies_cm-1": [131, 185, 205, 253, 284], "permittivity_that_each_adds": [0.05, 4.17, 1.49, 0.43, 0.3], "other_optical_frequencies_cm-1": [146, 152, 283, 294, 367], "highest_polar_longitudinal_frequency_cm-1": 410}, "ground_state": {"method": "r²SCAN", "program": "dft", "energy_above_hull_meV_per_atom": 63, "magnetic_order": "none"}, "notes_on_the_results": {"notes": ["Of the 6.44 that the ions add to the mean permittivity, 4.17 comes from the vibration at 185 cm⁻¹ (kinetic energy 60% F and 36% Ca) and 1.49 from that at 205 cm⁻¹ (65% F and 35% Ba). The polar vibrations' mean frequency, weighted by what each adds and taken over inverse squares, is 195 cm⁻¹.", "The lowest optical vibration's kinetic energy is 48% Ca, 38% Ba and 14% F, and the highest one's 100% F.", "The structure's symmetry forbids piezoelectricity."]}, "run_times": {"this_property": ["r²SCAN DFPT Γ-point phonons, permittivity and Born charges with their ground state (6 atoms, 96 k-points, further k-points of its own for the field's response): 36 s on 4 vCPUs (Intel Xeon)."]}}